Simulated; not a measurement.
{"formula": "AlAs3S5Cl4", "space_group": "P2_1/m", "property": "spin–orbit splittings at the band edges", "method": {"name": "r²SCAN with spin–orbit coupling", "program": "dft", "known_error": "In our tests on 11 semiconductors with no atom heavier than tellurium, r²SCAN's split-off energies were typically 5% under the measured ones (in Carrier and Wei, arXiv:cond-mat/0403409), while its gaps are usually too narrow, and its spin splittings have had only one test against measurement (Sakano et al., arXiv:1205.3005)."}, "notes": ["The bands, and so the gap, were made self-consistent with spin–orbit coupling, with no atom moved.", "The crystal has an inversion, which with time reversal keeps every level twofold, so no band's spins are split.", "Coordinates of k are in the reciprocal axes of the conventional cell.", "The remaining notes are on the crystal's structure and ground state.", "In a crystal of molecules, the gap in r²SCAN+rVV10 was typically 35 to 45% narrower than by G₀W₀ in our tests."], "values": {"r²SCAN_gap_without_the_coupling_eV": 2.45, "r²SCAN_gap_with_the_coupling_eV": 2.44, "valence_top_at": "near k = (0.5, 0.33, 0)", "conduction_bottom_at": "near k = (0.5, 0, −0.17)", "valence_spin_splitting_meV": 0, "valence_spin_splitting_coefficient_α_eV_Å": 0, "conduction_spin_splitting_meV": 0, "conduction_spin_splitting_coefficient_α_eV_Å": 0}, "structure": {"cell": {"a": 6.28, "b": 9.796, "c": 11.435, "beta": 104.16}, "sites": [["Al", "2e", 0.0347, 0.25, 0.2229], ["As", "2e", 0.5306, 0.25, 0.5505], ["As", "4f", 0.4425, 0.5772, 0.1617], ["S", "2e", 0.3803, 0.25, 0.906], ["S", "2e", 0.8293, 0.25, 0.8339], ["S", "2e", 0.8862, 0.25, 0.6693], ["S", "4f", 0.4221, 0.0657, 0.6386], ["Cl", "2e", 0.3768, 0.25, 0.226], ["Cl", "2e", 0.9894, 0.25, 0.4019], ["Cl", "4f", 0.1082, 0.5692, 0.8728]], "relaxed_in": "r²SCAN+rVV10", "starting_structure": "a calculated one from the Materials Project"}, "ground_state": {"method": "r²SCAN+rVV10", "program": "dft", "energy_above_hull_meV_per_atom": 0, "magnetic_order": "none"}, "notes_on_the_results": {"notes": ["Without the coupling, neither edge is a threefold level that lies clear of the other bands, so no split-off energy is given."]}, "run_times": {"this_property": ["r²SCAN single point (26 atoms, 16 k-points): 6 s on 16 vCPUs (AMD EPYC).", "r²SCAN single point (26 atoms, 60 k-points): 28 s on 4 vCPUs (Intel Xeon 6975P-C).", "r²SCAN single point with band energies, 2 runs (26 atoms, 16 k-points): 9 s (bands at 35 k-points) and 21 s (bands at 59 k-points) on 16 vCPUs.", "r²SCAN single point with band energies (26 atoms, 16 k-points, bands at 37 k-points): 46 s on 4 vCPUs (Intel Xeon 6975P-C).", "r²SCAN+SOC single point with band energies (26 atoms, 16 k-points, with a search for the band edges over many further k-points): 39 s on 16 vCPUs (Intel Xeon).", "Together these used 25 vCPU-minutes."]}}